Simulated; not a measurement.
{"material": "amorphous Ta₀.₇Si₀.₃O₁.₄₃N₀.₆₁ on InAlAs₂", "family": "amorphous insulators on silicon, germanium and other cubic channels", "design": {"channel": "InAlAs2", "host": "Ta", "guest": "Si", "share": 0.3, "nitrogen": 0.3}, "what": "one periodic stack of amorphous Ta₀.₇Si₀.₃O₁.₄₃N₀.₆₁ and InAlAs₂(001), with two interfaces", "formula": "Al24In24Ta33As40N31O76Si14", "method": "A stack is periodic, with two abrupt interfaces on InAlAs₂(001), and has no native oxide, interlayer, hydrogen or fixed charge. Both of the channel's faces end in Al and In. The insulator has just enough extra anions to take the electrons of the faces' cut bonds. The channel is an unstrained, ordered cell of eight atoms, and not a random alloy. The insulator was melted and quenched between the faces by the learned potential PET-MAD, with every mass set to 25 u, under restraints that keep the channel whole, its back bonds free of anions, the anions apart and the film unpolarised. Then r²SCAN relaxed it for up to about eight steps at one k-point, with the channel's inner planes held, and lined up the two sides by the potentials at their atoms. The insulator's edges are medians over 6 cells of the glass alone, which PET-MAD quenched and r²SCAN relaxed. They are from PBE0 with 1/ε∞ of exact exchange, in one snapshot of PET-MAD's zero-point and 300 K vibrations. The channel's edges are HSE06's at r²SCAN's lattice, with the valence edge raised as spin–orbit coupling raises r²SCAN's. The code is our DFT code, but for the channel's lattice and spin–orbit shift and the glass's ε∞, which are VASP's.", "check_against_measurements": {"summary": "This method failed its check, against internal photoemission from one group on 12 channels and photoemission from seven groups on silicon. Between channels, a change in the insulator's conduction edge over the channel's valence edge was 0.68 eV off (root mean square), where 0.5 was allowed and predicting no change gives 0.70. A change of insulator was 0.69 eV off for electrons, against 0.64, and 0.87 for holes, against 0.92. Without silica, both were about twice as far off as predicting no change. Against internal photoemission, the conduction edges of insulators other than silica lay 0.5 eV too low on silicon, on average, and 0.5 eV too high on germanium. Barriers for holes were 0.7 eV too high on average, and Al₂O₃'s and HfO₂'s on silicon 0.9 to 2.3 eV too high. Nine of the alloy channels weren't compared, SiGe among them. The channel's gap, which the barrier for electrons subtracts, is unchecked, as are the density, the permittivity and the bonds.", "properties": {}}, "caveats": ["The potential feels no long-range field, and it sets where the ions near the interface end up, and so the interface's dipole. Melting eight pairs again in r²SCAN moved their mean barriers by up to 0.7 eV, and the standard errors leave that out.", "A stack has a gap if r²SCAN gives it over 0.3 eV at its one k-point. The others are averaged in, and the mean is unsound if they are the majority.", "By our own rule, a cell is partly crystallised if its cations' strongest Bragg peak is over half a perfect crystal's. Glassy ones have 0.15 to 0.4 of it, and some lie between.", "The hybrid's gaps of these glasses can miss those of real films by about 2 eV either way. Silica's is 9.9 eV against a measured 8.9 (Afanas'ev and Stesmans, 2000)."], "this_stack": {"electron_barrier_ev": 0.805, "hole_barrier_ev": 2.169, "r2scan_gap_at_one_k_point_ev": 1.223}, "mean_of_all_stacks": {"electron_barrier_ev": 0.884, "hole_barrier_ev": 2.088, "percent_with_a_gap": 100.0}, "partly_crystallised": false, "strongest_bragg_peak_of_the_cations": 0.192, "mean_atom_of_the_channel_faces": {"bonds_to_insulator_anions": 2.062, "bonds_to_insulator_cations": 0.188, "bonds_along_the_face": 0.0, "share_with_under_four_bonds": 0.125}, "largest_force_left_ev_angstrom": 0.115, "quench_ps": 13.8, "structure_from_learned_potential": {"lattice_angstrom": [[11.771, 0.0, 0.0], [0.0, 11.771, 0.0], [0.0, 0.0, 32.191]], "sites_fractional": [["Al", 0.9909, 0.9983, 0.4764], ["In", 0.284, 0.2881, 0.4584], ["Al", 0.9721, 0.4898, 0.4659], ["In", 0.2415, 0.7364, 0.4468], ["Al", 0.5073, 0.0026, 0.4603], ["In", 0.777, 0.2844, 0.439], ["Al", 0.5399, 0.4579, 0.4752], ["In", 0.72, 0.7184, 0.459], ["As", 0.1167, 0.3869, 0.4169], ["As", 0.3886, 0.1286, 0.4144], ["As", 0.1007, 0.8827, 0.4148], ["As", 0.3998, 0.6177, 0.4131], ["As", 0.6063, 0.3831, 0.4078], ["As", 0.898, 0.1193, 0.4111], ["As", 0.6099, 0.8689, 0.4128], ["As", 0.8814, 0.6222, 0.414], ["Al", 0.0074, 0.2527, 0.3676], ["In", 0.2467, 0.9999, 0.3683], ["Al", 0.9977, 0.7505, 0.3674], ["In", 0.2538, 0.5061, 0.3672], ["Al", 0.4978, 0.247, 0.365], ["In", 0.7499, 0.9989, 0.3681], ["Al", 0.496, 0.7482, 0.3661], ["In", 0.7526, 0.5069, 0.3642], ["As", 0.1142, 0.125, 0.3199], ["As", 0.3858, 0.375, 0.3199], ["As", 0.1142, 0.625, 0.3199], ["As", 0.3858, 0.875, 0.3199], ["As", 0.6142, 0.125, 0.3199], ["As", 0.8858, 0.375, 0.3199], ["As", 0.6142, 0.625, 0.3199], ["As", 0.8858, 0.875, 0.3199], ["Al", 0.0, 0.0, 0.2742], ["In", 0.25, 0.25, 0.2742], ["Al", 0.0, 0.5, 0.2742], ["In", 0.25, 0.75, 0.2742], ["Al", 0.5, 0.0, 0.2742], ["In", 0.75, 0.25, 0.2742], ["Al", 0.5, 0.5, 0.2742], ["In", 0.75, 0.75, 0.2742], ["As", 0.1142, 0.375, 0.2285], ["As", 0.3858, 0.125, 0.2285], ["As", 0.1142, 0.875, 0.2285], ["As", 0.3858, 0.625, 0.2285], ["As", 0.6142, 0.375, 0.2285], ["As", 0.8858, 0.125, 0.2285], ["As", 0.6142, 0.875, 0.2285], ["As", 0.8858, 0.625, 0.2285], ["Al", 0.0, 0.25, 0.1828], ["In", 0.25, 0.0, 0.1828], ["Al", 0.0, 0.75, 0.1828], ["In", 0.25, 0.5, 0.1828], ["Al", 0.5, 0.25, 0.1828], ["In", 0.75, 0.0, 0.1828], ["Al", 0.5, 0.75, 0.1828], ["In", 0.75, 0.5, 0.1828], ["As", 0.1142, 0.125, 0.1371], ["As", 0.3858, 0.375, 0.1371], ["As", 0.1142, 0.625, 0.1371], ["As", 0.3858, 0.875, 0.1371], ["As", 0.6142, 0.125, 0.1371], ["As", 0.8858, 0.375, 0.1371], ["As", 0.6142, 0.625, 0.1371], ["As", 0.8858, 0.875, 0.1371], ["Al", 0.9968, 0.002, 0.0904], ["In", 0.2576, 0.2437, 0.0943], ["Al", 0.994, 0.5019, 0.0919], ["In", 0.249, 0.7502, 0.0944], ["Al", 0.5058, 0.001, 0.0907], ["In", 0.7421, 0.2586, 0.0851], ["Al", 0.4979, 0.4991, 0.0924], ["In", 0.7537, 0.7474, 0.0914], ["As", 0.1119, 0.3663, 0.0555], ["As", 0.3987, 0.1336, 0.0463], ["As", 0.1217, 0.874, 0.049], ["As", 0.376, 0.6188, 0.0486], ["As", 0.5859, 0.3853, 0.0388], ["As", 0.8868, 0.1291, 0.0414], ["As", 0.6163, 0.8682, 0.0432], ["As", 0.882, 0.6268, 0.0418], ["Al", 0.0588, 0.2106, 0.0039], ["In", 0.2682, 0.9964, 0.0074], ["Al", 0.9891, 0.7754, 0.003], ["In", 0.2315, 0.4972, 0.0074], ["Al", 0.4328, 0.2897, 0.9925], ["In", 0.7669, 0.9787, 0.9974], ["Al", 0.4727, 0.7495, 0.0046], ["In", 0.7242, 0.5166, 0.9963], ["Ta", 0.8162, 0.5097, 0.6046], ["O", 0.472, 0.1469, 0.8499], ["O", 0.5915, 0.6611, 0.7731], ["O", 0.4938, 0.7133, 0.9519], ["O", 0.2981, 0.3889, 0.5883], ["N", 0.9999, 0.7496, 0.9463], ["Ta", 0.0319, 0.126, 0.7874], ["N", 0.5236, 0.2643, 0.5784], ["N", 0.7376, 0.4698, 0.7814], ["Si", 0.8305, 0.7221, 0.7338], ["O", 0.1348, 0.3318, 0.633], ["N", 0.2065, 0.4189, 0.8719], ["N", 0.6788, 0.5703, 0.932], ["O", 0.9545, 0.8586, 0.8807], ["O", 0.7867, 0.0723, 0.8761], ["O", 0.2882, 0.7527, 0.6745], ["Ta", 0.0802, 0.3485, 0.837], ["Ta", 0.4646, 0.1489, 0.6273], ["N", 0.9061, 0.6306, 0.866], ["N", 0.3049, 0.9653, 0.7035], ["Ta", 0.1438, 0.9632, 0.6862], ["Ta", 0.7667, 0.3284, 0.8128], ["O", 0.1664, 0.9333, 0.8922], ["O", 0.7386, 0.3878, 0.865], ["N", 0.1552, 0.1106, 0.9762], ["O", 0.6166, 0.9941, 0.8285], ["O", 0.3877, 0.6219, 0.7439], ["O", 0.9265, 0.9054, 0.9867], ["O", 0.0926, 0.5748, 0.6551], ["Ta", 0.0342, 0.3777, 0.7357], ["Ta", 0.2248, 0.8269, 0.8537], ["N", 0.6047, 0.598, 0.4884], ["O", 0.2902, 0.7583, 0.803], ["Si", 0.1999, 0.2428, 0.6648], ["Ta", 0.7302, 0.4664, 0.7132], ["O", 0.2712, 0.5881, 0.6129], ["Ta", 0.1649, 0.0827, 0.9182], ["Si", 0.519, 0.6395, 0.7303], ["O", 0.0138, 0.0571, 0.8387], ["O", 0.2219, 0.6751, 0.5048], ["O", 0.0555, 0.8924, 0.5099], ["O", 0.5763, 0.8006, 0.8899], ["O", 0.8117, 0.6894, 0.7846], ["O", 0.1398, 0.0639, 0.7515], ["O", 0.4979, 0.2265, 0.9491], ["O", 0.2845, 0.2428, 0.5254], ["Si", 0.7175, 0.0683, 0.5164], ["O", 0.2947, 0.5435, 0.8109], ["N", 0.5601, 0.9977, 0.9172], ["O", 0.4266, 0.042, 0.5802], ["Ta", 0.6912, 0.9451, 0.8789], ["N", 0.019, 0.2661, 0.5585], ["O", 0.1489, 0.4966, 0.5477], ["O", 0.7543, 0.4607, 0.6547], ["O", 0.1354, 0.1177, 0.6674], ["O", 0.9704, 0.9715, 0.6937], ["O", 0.9085, 0.8857, 0.574], ["O", 0.8643, 0.2549, 0.9225], ["O", 0.52, 0.7538, 0.7011], ["O", 0.9667, 0.2398, 0.7485], ["Ta", 0.9331, 0.1547, 0.8831], ["O", 0.6944, 0.9672, 0.5515], ["O", 0.7125, 0.6121, 0.5766], ["O", 0.7899, 0.9051, 0.9304], ["N", 0.1644, 0.2309, 0.8104], ["Ta", 0.1406, 0.1701, 0.5436], ["Ta", 0.4085, 0.3618, 0.5507], ["N", 0.0954, 0.7086, 0.5761], ["O", 0.2536, 0.8557, 0.5633], ["Si", 0.2872, 0.642, 0.7768], ["N", 0.0563, 0.4393, 0.7893], ["Ta", 0.0088, 0.7051, 0.6543], ["Ta", 0.8393, 0.9968, 0.7198], ["N", 0.334, 0.2085, 0.6487], ["O", 0.3546, 0.8081, 0.8862], ["N", 0.8949, 0.361, 0.4829], ["Ta", 0.3081, 0.0044, 0.7643], ["Ta", 0.0704, 0.8759, 0.5666], ["Si", 0.6538, 0.2999, 0.5527], ["O", 0.1639, 0.6407, 0.7533], ["O", 0.5126, 0.7745, 0.5475], ["O", 0.4593, 0.9538, 0.773], ["O", 0.5805, 0.2116, 0.6637], ["O", 0.7705, 0.1094, 0.687], ["Ta", 0.451, 0.1206, 0.9104], ["Ta", 0.2551, 0.7458, 0.6171], ["Ta", 0.5406, 0.0911, 0.7924], ["Ta", 0.7899, 0.5279, 0.8896], ["N", 0.75, 0.1981, 0.5363], ["N", 0.3757, 0.1525, 0.7786], ["Si", 0.0759, 0.7466, 0.7507], ["Ta", 0.0416, 0.6208, 0.9139], ["N", 0.9677, 0.7185, 0.7159], ["Ta", 0.407, 0.9005, 0.5561], ["Si", 0.3311, 0.4806, 0.8527], ["O", 0.6556, 0.221, 0.8056], ["Si", 0.6613, 0.1866, 0.7019], ["N", 0.0568, 0.1336, 0.4954], ["O", 0.4754, 0.5156, 0.559], ["O", 0.9068, 0.4483, 0.714], ["N", 0.9222, 0.4824, 0.9228], ["O", 0.8855, 0.0442, 0.7712], ["Ta", 0.9155, 0.2282, 0.5165], ["O", 0.2446, 0.9626, 0.8167], ["Ta", 0.1482, 0.4748, 0.6054], ["O", 0.7572, 0.6297, 0.711], ["Ta", 0.1763, 0.3698, 0.9338], ["O", 0.7608, 0.8351, 0.8431], ["Ta", 0.3239, 0.2271, 0.8297], ["O", 0.0254, 0.7814, 0.7967], ["O", 0.4936, 0.0016, 0.6579], ["N", 0.084, 0.2238, 0.897], ["O", 0.6006, 0.3652, 0.5128], ["Ta", 0.9051, 0.7695, 0.8376], ["N", 0.9204, 0.2663, 0.8316], ["O", 0.7066, 0.3045, 0.7218], ["N", 0.4054, 0.824, 0.6156], ["O", 0.1687, 0.3162, 0.7083], ["O", 0.9695, 0.4777, 0.5982], ["N", 0.1091, 0.85, 0.6398], ["O", 0.6178, 0.0794, 0.4825], ["O", 0.1382, 0.699, 0.8721], ["N", 0.3423, 0.013, 0.932], ["Ta", 0.5789, 0.6302, 0.5447], ["Si", 0.9115, 0.36, 0.9522], ["Ta", 0.4215, 0.8621, 0.6733], ["O", 0.4238, 0.5531, 0.8807], ["O", 0.9873, 0.0271, 0.9235], ["O", 0.3994, 0.4058, 0.489], ["O", 0.5729, 0.5206, 0.7121], ["N", 0.6631, 0.6075, 0.8499], ["Si", 0.6962, 0.6035, 0.7982], ["O", 0.78, 0.7799, 0.5154], ["N", 0.8496, 0.0096, 0.5024], ["O", 0.8742, 0.6643, 0.6315], ["Si", 0.812, 0.8973, 0.5371], ["O", 0.1263, 0.0355, 0.5751], ["O", 0.74, 0.3868, 0.5776], ["Si", 0.1161, 0.625, 0.5305], ["O", 0.4207, 0.9416, 0.4986], ["O", 0.293, 0.1802, 0.8876], ["Ta", 0.5618, 0.6385, 0.896], ["O", 0.3988, 0.3665, 0.8347], ["N", 0.3034, 0.3533, 0.9703], ["O", 0.3892, 0.8648, 0.9873], ["O", 0.7774, 0.8501, 0.728], ["Si", 0.9347, 0.8898, 0.932], ["O", 0.6115, 0.1044, 0.7389], ["N", 0.0443, 0.3269, 0.9677], ["O", 0.823, 0.3739, 0.9893], ["N", 0.1493, 0.5343, 0.9469], ["O", 0.009, 0.5965, 0.5004], ["Ta", 0.4453, 0.8753, 0.9289], ["O", 0.1368, 0.8579, 0.7339]]}, "structure_after_r2scan": {"lattice_angstrom": [[11.771, 0.0, 0.0], [0.0, 11.771, 0.0], [0.0, 0.0, 32.191]], "sites_fractional": [["Al", 0.9902, 0.9827, 0.4751], ["In", 0.286, 0.2838, 0.4587], ["Al", 0.9758, 0.4873, 0.4649], ["In", 0.2442, 0.7406, 0.4479], ["Al", 0.5041, 0.9934, 0.4593], ["In", 0.7602, 0.2781, 0.4465], ["Al", 0.5527, 0.447, 0.4731], ["In", 0.72, 0.7157, 0.4544], ["As", 0.1203, 0.3836, 0.4171], ["As", 0.3889, 0.1257, 0.4145], ["As", 0.1009, 0.8799, 0.4144], ["As", 0.3991, 0.6193, 0.4144], ["As", 0.6079, 0.3782, 0.4044], ["As", 0.8915, 0.1202, 0.4138], ["As", 0.6077, 0.8657, 0.4109], ["As", 0.8861, 0.6216, 0.4133], ["Al", 0.0034, 0.2509, 0.3689], ["In", 0.2465, 0.9993, 0.3682], ["Al", 0.9986, 0.7498, 0.3664], ["In", 0.2547, 0.5067, 0.3679], ["Al", 0.496, 0.2438, 0.3643], ["In", 0.7495, 0.9995, 0.3687], ["Al", 0.4929, 0.7449, 0.3653], ["In", 0.7536, 0.5052, 0.3641], ["As", 0.1142, 0.125, 0.3199], ["As", 0.3858, 0.375, 0.3199], ["As", 0.1142, 0.625, 0.3199], ["As", 0.3858, 0.875, 0.3199], ["As", 0.6142, 0.125, 0.3199], ["As", 0.8858, 0.375, 0.3199], ["As", 0.6142, 0.625, 0.3199], ["As", 0.8858, 0.875, 0.3199], ["Al", 0.0, 0.0, 0.2742], ["In", 0.25, 0.25, 0.2742], ["Al", 0.0, 0.5, 0.2742], ["In", 0.25, 0.75, 0.2742], ["Al", 0.5, 0.0, 0.2742], ["In", 0.75, 0.25, 0.2742], ["Al", 0.5, 0.5, 0.2742], ["In", 0.75, 0.75, 0.2742], ["As", 0.1142, 0.375, 0.2285], ["As", 0.3858, 0.125, 0.2285], ["As", 0.1142, 0.875, 0.2285], ["As", 0.3858, 0.625, 0.2285], ["As", 0.6142, 0.375, 0.2285], ["As", 0.8858, 0.125, 0.2285], ["As", 0.6142, 0.875, 0.2285], ["As", 0.8858, 0.625, 0.2285], ["Al", 0.0, 0.25, 0.1828], ["In", 0.25, 0.0, 0.1828], ["Al", 0.0, 0.75, 0.1828], ["In", 0.25, 0.5, 0.1828], ["Al", 0.5, 0.25, 0.1828], ["In", 0.75, 0.0, 0.1828], ["Al", 0.5, 0.75, 0.1828], ["In", 0.75, 0.5, 0.1828], ["As", 0.1142, 0.125, 0.1371], ["As", 0.3858, 0.375, 0.1371], ["As", 0.1142, 0.625, 0.1371], ["As", 0.3858, 0.875, 0.1371], ["As", 0.6142, 0.125, 0.1371], ["As", 0.8858, 0.375, 0.1371], ["As", 0.6142, 0.625, 0.1371], ["As", 0.8858, 0.875, 0.1371], ["Al", 0.0036, 0.9974, 0.0904], ["In", 0.2588, 0.2429, 0.0941], ["Al", 0.9973, 0.4991, 0.0911], ["In", 0.2501, 0.7486, 0.0929], ["Al", 0.5061, 0.9987, 0.0906], ["In", 0.745, 0.2572, 0.0862], ["Al", 0.5, 0.4965, 0.0912], ["In", 0.7566, 0.7437, 0.0911], ["As", 0.1169, 0.3661, 0.0531], ["As", 0.3986, 0.1294, 0.0453], ["As", 0.1243, 0.8714, 0.0452], ["As", 0.379, 0.6162, 0.0466], ["As", 0.5909, 0.379, 0.0377], ["As", 0.9, 0.1334, 0.0426], ["As", 0.6173, 0.865, 0.0428], ["As", 0.885, 0.6231, 0.0399], ["Al", 0.0705, 0.2093, 0.0014], ["In", 0.2772, 0.9889, 0.0028], ["Al", 0.9907, 0.7702, 0.9994], ["In", 0.2367, 0.4939, 0.0034], ["Al", 0.438, 0.28, 0.9912], ["In", 0.7796, 0.9792, 0.0056], ["Al", 0.4804, 0.7425, 0.0018], ["In", 0.7311, 0.5074, 0.9935], ["Ta", 0.8308, 0.4851, 0.6012], ["O", 0.4778, 0.1387, 0.8476], ["O", 0.6043, 0.6536, 0.7691], ["O", 0.5094, 0.7076, 0.9492], ["O", 0.318, 0.3881, 0.5877], ["N", 0.0091, 0.7423, 0.9431], ["Ta", 0.0395, 0.119, 0.7843], ["N", 0.5407, 0.2548, 0.5719], ["N", 0.747, 0.4611, 0.7765], ["Si", 0.845, 0.7089, 0.7292], ["O", 0.1541, 0.3189, 0.6285], ["N", 0.2218, 0.4036, 0.8678], ["N", 0.6898, 0.5581, 0.9273], ["O", 0.9705, 0.8455, 0.8754], ["O", 0.794, 0.0626, 0.8724], ["O", 0.3027, 0.7457, 0.6736], ["Ta", 0.089, 0.3398, 0.8337], ["Ta", 0.4809, 0.1388, 0.624], ["N", 0.9167, 0.6222, 0.8621], ["N", 0.3163, 0.9624, 0.6998], ["Ta", 0.155, 0.9544, 0.6821], ["Ta", 0.7782, 0.3161, 0.8054], ["O", 0.1771, 0.9235, 0.8897], ["O", 0.7541, 0.3775, 0.8573], ["N", 0.1616, 0.1056, 0.9727], ["O", 0.6242, 0.9861, 0.8242], ["O", 0.4, 0.6117, 0.7412], ["O", 0.9196, 0.8943, 0.9815], ["O", 0.1104, 0.5609, 0.6533], ["Ta", 0.0471, 0.3691, 0.7314], ["Ta", 0.2334, 0.8192, 0.8503], ["N", 0.6172, 0.5864, 0.4834], ["O", 0.3021, 0.753, 0.799], ["Si", 0.2158, 0.2316, 0.6614], ["Ta", 0.7402, 0.4555, 0.709], ["O", 0.2862, 0.5839, 0.6087], ["Ta", 0.1701, 0.0743, 0.9151], ["Si", 0.5306, 0.6305, 0.7269], ["O", 0.0208, 0.0465, 0.8348], ["O", 0.2188, 0.6706, 0.5043], ["O", 0.0624, 0.8818, 0.5093], ["O", 0.586, 0.7897, 0.8848], ["O", 0.8252, 0.6761, 0.7799], ["O", 0.1478, 0.0562, 0.7479], ["O", 0.5042, 0.2153, 0.9488], ["O", 0.2869, 0.2373, 0.5248], ["Si", 0.7261, 0.044, 0.5123], ["O", 0.3037, 0.5379, 0.8084], ["N", 0.5685, 0.9876, 0.9123], ["O", 0.4409, 0.0319, 0.5771], ["Ta", 0.6991, 0.932, 0.8743], ["N", 0.031, 0.2586, 0.5567], ["O", 0.1595, 0.4877, 0.5455], ["O", 0.7632, 0.4374, 0.6507], ["O", 0.1496, 0.1079, 0.6624], ["O", 0.9831, 0.9661, 0.6892], ["O", 0.9095, 0.8609, 0.5709], ["O", 0.8731, 0.247, 0.9177], ["O", 0.5321, 0.7446, 0.6979], ["O", 0.9762, 0.2332, 0.7442], ["Ta", 0.9373, 0.1434, 0.8788], ["O", 0.6996, 0.9544, 0.5514], ["O", 0.7301, 0.5862, 0.5737], ["O", 0.7985, 0.8807, 0.9198], ["N", 0.1729, 0.2202, 0.8076], ["Ta", 0.1454, 0.157, 0.5428], ["Ta", 0.4228, 0.3562, 0.5489], ["N", 0.0991, 0.6962, 0.5776], ["O", 0.2596, 0.8464, 0.5615], ["Si", 0.2989, 0.6351, 0.7736], ["N", 0.0673, 0.4281, 0.7857], ["Ta", 0.0204, 0.6875, 0.6487], ["Ta", 0.851, 0.9843, 0.7156], ["N", 0.3499, 0.1976, 0.6449], ["O", 0.3648, 0.8011, 0.8823], ["N", 0.9021, 0.358, 0.4813], ["Ta", 0.314, 0.9958, 0.7615], ["Ta", 0.0738, 0.8651, 0.5656], ["Si", 0.6707, 0.2817, 0.5461], ["O", 0.1769, 0.6318, 0.7493], ["O", 0.5159, 0.7615, 0.5444], ["O", 0.466, 0.9466, 0.7687], ["O", 0.595, 0.2091, 0.6597], ["O", 0.7745, 0.0947, 0.6846], ["Ta", 0.4591, 0.112, 0.9086], ["Ta", 0.2663, 0.7392, 0.6167], ["Ta", 0.5448, 0.0844, 0.7896], ["Ta", 0.8012, 0.5164, 0.8846], ["N", 0.7642, 0.1763, 0.5291], ["N", 0.3796, 0.1428, 0.7777], ["Si", 0.0886, 0.7375, 0.7458], ["Ta", 0.0501, 0.6146, 0.9096], ["N", 0.9817, 0.707, 0.7109], ["Ta", 0.4139, 0.8891, 0.554], ["Si", 0.3436, 0.4712, 0.8488], ["O", 0.6621, 0.2136, 0.8022], ["Si", 0.6702, 0.1782, 0.6992], ["N", 0.0551, 0.1207, 0.495], ["O", 0.506, 0.5022, 0.5525], ["O", 0.9173, 0.4383, 0.711], ["N", 0.9352, 0.4718, 0.9168], ["O", 0.8958, 0.0352, 0.7665], ["Ta", 0.9267, 0.2265, 0.5141], ["O", 0.2494, 0.954, 0.814], ["Ta", 0.1659, 0.465, 0.6031], ["O", 0.7708, 0.6167, 0.7061], ["Ta", 0.1864, 0.3595, 0.9303], ["O", 0.7721, 0.828, 0.8357], ["Ta", 0.3314, 0.2227, 0.8287], ["O", 0.0354, 0.7712, 0.7913], ["O", 0.5094, 0.9965, 0.6556], ["N", 0.0926, 0.2122, 0.8928], ["O", 0.6348, 0.3459, 0.5028], ["Ta", 0.9154, 0.7612, 0.8323], ["N", 0.9328, 0.252, 0.8268], ["O", 0.7229, 0.2918, 0.7208], ["N", 0.414, 0.8224, 0.6145], ["O", 0.1821, 0.3037, 0.7045], ["O", 0.9863, 0.4611, 0.5971], ["N", 0.1195, 0.8396, 0.6373], ["O", 0.6187, 0.0617, 0.482], ["O", 0.1491, 0.6882, 0.8681], ["N", 0.3516, 0.0036, 0.9296], ["Ta", 0.6044, 0.6273, 0.5394], ["Si", 0.9205, 0.3517, 0.9474], ["Ta", 0.4342, 0.8583, 0.6722], ["O", 0.4338, 0.5434, 0.8778], ["O", 0.9932, 0.0148, 0.9194], ["O", 0.4156, 0.3914, 0.4879], ["O", 0.5841, 0.5118, 0.708], ["N", 0.6749, 0.5969, 0.8458], ["Si", 0.7078, 0.5941, 0.7939], ["O", 0.7502, 0.7526, 0.5196], ["N", 0.8439, 0.9642, 0.4965], ["O", 0.8849, 0.6418, 0.6292], ["Si", 0.8063, 0.8703, 0.5363], ["O", 0.1251, 0.0231, 0.575], ["O", 0.7633, 0.3608, 0.5716], ["Si", 0.1175, 0.6159, 0.5307], ["O", 0.4148, 0.9299, 0.4961], ["O", 0.3025, 0.1748, 0.8868], ["Ta", 0.5737, 0.6283, 0.8919], ["O", 0.4131, 0.36, 0.8301], ["N", 0.3099, 0.3458, 0.9684], ["O", 0.3965, 0.855, 0.9833], ["O", 0.7919, 0.8365, 0.7231], ["Si", 0.9392, 0.8779, 0.9266], ["O", 0.6092, 0.1028, 0.7354], ["N", 0.0528, 0.3206, 0.9636], ["O", 0.8306, 0.3681, 0.9839], ["N", 0.1594, 0.5257, 0.9412], ["O", 0.0069, 0.5886, 0.5025], ["Ta", 0.4562, 0.8649, 0.925], ["O", 0.1516, 0.8493, 0.73]]}, "definitions": "The barrier for holes is the channel's valence edge less the insulator's, and that for electrons is the insulator's conduction edge less the channel's. By our own rule, the glass's valence edge passes over one filled level for every 20 anions, which in oxides usually puts it 0.2 to 0.7 eV under the highest, and with nitrogen can put it further. Its conduction edge passes over up to as many empty levels that are spread over fewer than ten atoms.", "run_times": ["r²SCAN and HSE06 on the channel's crystal in our DFT code (8 atoms): 322 s on 16 vCPUs (Intel Xeon).", "melt, quench and vibrations of the glass with PET-MAD, 6 runs (104 atoms): 2,142 to 2,829 s each on 4 vCPUs (AMD EPYC).", "r²SCAN relaxation of the glass in our DFT code, 6 runs (104 atoms): 184 to 1,040 s each on 16 vCPUs (AMD EPYC, Intel Xeon).", "levels of the glass in our DFT code, once with HSE06 and twice with dielectric-dependent PBE0, 6 runs (104 atoms): 223 to 390 s each on 16 vCPUs (AMD EPYC, Intel Xeon).", "melt and quench of the insulator on the channel with PET-MAD, 10 runs (242 atoms): 664 to 1,554 s each on 16 vCPUs (AMD EPYC, Intel Xeon).", "r²SCAN relaxation of the stack in our DFT code, 10 runs (242 atoms): 220 to 844 s each on 16 vCPUs (AMD EPYC, Intel Xeon)."]}